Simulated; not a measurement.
{"title": "H• breaking the last Si–Si back bond of (*Si)SiH(OH)₂, on Si(111), with one H on each top Si atom", "sort": "a radical's attack on the last back bond", "process": "chemical etching, by neutral molecules or atoms in a vacuum, with no ions, light or solvent", "equation": "(*Si)SiH(OH)₂ + H(g) → *Si• + SiH₂(OH)₂(g)", "notation": "A star marks an atom that is bound to the rest of the solid, a dot a dangling bond, and (g) one molecule or atom in the gas.", "surface": "Si(111), with one H on each top Si atom. In place of one H, a further Si atom with H, OH and OH was bound to the surface.", "molecules": ["H, hydrogen atom"], "series": [{"series": "A radical breaks one of a surface atom's bonds (the etchant: H; the surface: Si(111), with one H on each top Si atom; the site: 1; the bond: to *Si (a back bond); the atom's bonds to the solid: 1; the atom that the radical attacks: the reacting one; the added atom: Si)", "what_changes": "the atom's end groups", "here": "H(OH)₂"}], "method": {"slab": "The slab was cut from the bulk crystal, with 3 bilayers and an H-capped back. The lowest bilayer and its H are held. For this record DFT relaxed all but the 27 held atoms of the slab's 77 (Si₅₅H₂₀O₂), in a periodic cell of 11.53 by 11.53 Å at 120° (1.15 nm²) that is 27.5 Å high.", "dft": "Plane-wave PAW DFT, with a cutoff of 540 eV (around which the plane waves fade out), a 2×2 mesh of k-points shifted from Γ by 0.5 and 0.5 of a step, Gaussian smearing of 0.01 eV and a dipole correction. Each gas is one molecule in a box, at the same cutoff. Structures were converged on r²SCAN+rVV10's own forces, to 0.03 eV/Å unless a doubt says otherwise, by our optimiser, in which a learned potential only chooses the next point. Each energy is then a single point with a search for lower electronic states, magnetic ones included. The values in HSE06-D3(BJ), rev-vdW-DF2 and RPBE are such single points on r²SCAN+rVV10's structures, and not those methods' own minima or saddles. RPBE has no dispersion term, so can put a state that dispersion binds, as it does a large adsorbed molecule, far too high.", "search": "Paths were searched with the potential PET-MAD (PET-MAD-S 1.6, learned from r²SCAN without spin), with D3(BJ) added. From 1 choice of reacting atoms it relaxed 80 poses with the bonds half made, tried to climb from 1 of them to saddles, and drove the bonds from 10 other starts, and found 7 paths, repeats included. The lowest paths, if any, were then tried in DFT. A lower path, or another reaction altogether, may exist. Any barrier between the gas and the path's start wasn't searched for in DFT. Beside those counts, a second search from 21 new starts, with another learned potential, offered DFT one further path. Paths that begin after some other reaction were refused. The lowest product was also sought by a second search, from new starts. The searches for paths gave DFT none of this step. In a further try DFT led the etchant to the bond along 5 open lines, which PET-MAD had helped to choose. It also started again from 1 saddle of earlier searches, with the product at any like bond now counting. On a line, one of the etchant's atoms was held near points 0.2 Å apart while the rest relaxed roughly, and was then let go. Saddles were sought freely from the humps of any line that ended as asked. Of 6 starts, 4 gave the step's new bonds with no other change, and 1 took the etchant to another atom or bond. On 1 line of the former, the saddle that was found led elsewhere. The path that is given came from that try.", "clusters": "A value “on a cluster” is the slab's in HSE06-D3(BJ), plus the named method's less HSE06-D3(BJ)'s on H13O2Si5, which is cut from each structure around the reacting atoms, with H on its 9 cut bonds. A gas is its own cluster. Those runs are the DFT code's, all-electron and scalar-relativistic, with the functionals in x2c-TZVPPall with added diffuse functions, and with no counterpoise correction. CCSD(T) is on restricted Hartree–Fock orbitals, with a frozen core and frozen natural orbitals, in x2c-TZVPPall, and MP2 adds the step to x2c-QZVPPall with diffuse functions, without extrapolating. Whatever the cluster leaves out, such as most of a molecule's binding by dispersion, stays the hybrid's. As a test of the cut, the change from r²SCAN+rVV10 to HSE06-D3(BJ) in the reaction energy differs by 0.03 eV between cluster and slab, or 4% of that value.", "zero_point_terms": "They are harmonic, from the vibrations of 11 atoms at and around the reacting bonds, with all the others held.", "warnings": "The optimiser's points go through the program's interface for dynamics, which can warn of a trajectory's energy whenever the search jumps to an unrelated structure. A real change of electronic state at a given structure shows against its single point, and is then listed as a doubt."}, "known_errors": ["For five abstractions of H from silanes and germane by H or Br atoms in the gas, whose measured activation energies are 0.03 to 0.22 eV, r²SCAN+rVV10 and HSE06-D3(BJ) gave no barrier, and CCSD(T) on r²SCAN+rVV10's paths was 67% too low, so all missed our mark. The highest step of one atom's removal didn't predict the measured activation energies of eight whole etches of Si and SiO₂, and missed our mark. Three of those, all by halogens or their atoms, had a stage for which no path to a stable product was found, and the other five were off by 0.8 eV on average (about 80%).", "In a random 44 steps with a whole barrier, a harder search from another seed moved that by a mean 0.04 eV (3%), and lowered no highest saddle by over 0.05 eV, but in two it found only a barrier 0.3 or 0.5 eV (5 or 48%) higher. Of eight with a partial or stray path, it lowered one by 1.05 eV (75% of those barriers' mean). Of 11 with no barrier, it gave a saddle in one. ", "Energies are electronic ones, extrapolated to no smearing, with no zero-point, thermal or entropy terms and no spin–orbit coupling. They hold for this slab and coverage, and the slab's size wasn't varied for this case."], "doubts": ["Semilocal DFT spreads an unpaired electron too widely, which usually lowers a radical's barriers, and can remove them."], "reacting_bonds": {"mechanism_searched": "The radical binds to the reacting Si atom, and the bond parts. An attack on the bond's other atom is another step.", "site_and_mechanism": "directly", "bonds_to_form": ["Si72–H78"], "bonds_to_break": ["Si72–Si46"]}, "outcome": "No barrier was found along this path. DFT followed it to the reacted state. It starts 0.06 eV below the reactants apart, with the gas's nearest atom 2.5 Å from one of the surface's. The etchant was led in along one line, and was let go 1.7 Å from the atom at which it was aimed. From any point to a later one the energy rose by no more than 0.02 eV. The step's largest rise is from the path's end to the products apart. A free etchant may well be drawn to another atom first.", "values": [{"quantity": "barrier from the path's start to its end", "definition": "No saddle was found, in r²SCAN+rVV10. The other methods didn't test that.", "eV": {"r²SCAN+rVV10": 0.0}}, {"quantity": "largest rise", "definition": "Each method's own largest rise from one state to a later one, between the reactants and the products, among the states that it calculated. In r²SCAN+rVV10 it's from the path's end to the products apart.", "eV": {"r²SCAN+rVV10": 0.29, "CCSD(T) on a cluster": 0.3, "HSE06-D3(BJ)": 0.38, "rev-vdW-DF2": 0.29, "RPBE": 0.0, "ωB97M-V on a cluster": 0.34}, "agreement": "The slab's 3 methods with dispersion span 0.09 eV, or 31% of r²SCAN+rVV10's value.", "zero_point_term_to_add_eV": {"r²SCAN+rVV10": -0.01}}, {"quantity": "reaction energy", "definition": "The energy of the products apart less that of the reactants apart. It's negative where the step releases energy. The surface after was relaxed from this path's end, and may not be in its lowest form.", "eV": {"r²SCAN+rVV10": -0.99, "CCSD(T) on a cluster": -0.95, "HSE06-D3(BJ)": -0.8, "rev-vdW-DF2": -1.05, "RPBE": -1.42, "ωB97M-V on a cluster": -0.92}, "agreement": "The slab's 3 methods with dispersion agree on the sign, and span 0.25 eV, or 25% of r²SCAN+rVV10's value. RPBE, without dispersion, has the same sign as r²SCAN+rVV10.", "zero_point_term_to_add_eV": {"r²SCAN+rVV10": 0.19}}, {"quantity": "reaction energy before anything leaves", "definition": "The energy of the path's end less that of the reactants apart.", "eV": {"r²SCAN+rVV10": -1.28, "CCSD(T) on a cluster": -1.25, "HSE06-D3(BJ)": -1.18, "rev-vdW-DF2": -1.34, "RPBE": -1.28, "ωB97M-V on a cluster": -1.26}, "agreement": "The slab's 3 methods with dispersion agree on the sign, and span 0.16 eV, or 13% of r²SCAN+rVV10's value. RPBE, without dispersion, has the same sign as r²SCAN+rVV10.", "zero_point_term_to_add_eV": {"r²SCAN+rVV10": 0.2}}, {"quantity": "desorption energy of what leaves", "definition": "The energy of the products apart less that of the path's end. It includes the surface's relaxation afterwards, and no barrier to it was searched for.", "eV": {"r²SCAN+rVV10": 0.29, "CCSD(T) on a cluster": 0.3, "HSE06-D3(BJ)": 0.38, "rev-vdW-DF2": 0.29, "RPBE": -0.14, "ωB97M-V on a cluster": 0.34}, "agreement": "The slab's 3 methods with dispersion agree on the sign, and span 0.09 eV, or 31% of r²SCAN+rVV10's value. RPBE, without dispersion, has the opposite sign to r²SCAN+rVV10.", "zero_point_term_to_add_eV": {"r²SCAN+rVV10": -0.01}}], "notes": ["A separate search over sites and conformers found no product of this equation alone that lies more than 0.05 eV below this path's."], "states": {"about": "All of these are r²SCAN+rVV10's, unless a key names another method. An atom's number is its place in the cell, and a bonded neighbour is any atom within about 1.3 times the sum of the covalent radii, which at a saddle can be a mere contact. Energies count from the surface before the step, with any arriving gas far away. Stiff vibrations are the harmonic ones above 1300 cm⁻¹, of the atoms around the reacting bonds alone. Bader's charges are left out where their basins were doubtful, and on a slab with covalent bonds between like atoms, where their signs can mislead. Löwdin's are on another scale, and are too positive by the electrons that their orbitals miss, as their mean shows. Atoms' moments are Hirshfeld's. A slab's gap and edges are those of the whole thin slab at its k-points, surface states and underside included, so they aren't the material's own. Those points omit Γ, so they can overstate even the slab's gap, and serve only to compare states. Where a molecule has no bound empty level, its LUMO is a state of its box. The dipole is the whole cell's, and is positive where its positive end is on top.", "in_order": [{"state": "the surface before the step", "is": "a minimum", "lengths_Å": {"Si72–Si46": 2.34}, "stiff_vibrations_per_cm": [2206, 3781, 3851], "bonded_neighbours_Å": {"Si46": "Si72 2.34, Si43 2.35, Si45 2.35, Si37 2.35", "Si72": "H73 1.48, O76 1.64, O74 1.65, Si46 2.34"}, "loewdin_charges_e": {"Si46": -0.05, "Si72": 1.21, "mean of all atoms": 0.04}, "gap_eV": {"r²SCAN+rVV10": 1.42, "HSE06-D3(BJ)": 1.85}, "band_edges_from_the_vacuum_eV": {"r²SCAN+rVV10": {"highest_filled": -4.87, "lowest_empty": -3.45}, "HSE06-D3(BJ)": {"highest_filled": -5.12, "lowest_empty": -3.27}}, "dipole_e_Å": 0.11}, {"state": "the arriving gas", "is": "an atom of H", "bonded_neighbours_Å": {"H78": "none"}, "loewdin_charges_e": {"H78": 0.0, "mean of all atoms": 0.0}, "moments_muB": {"molecule": 1.0, "H78": 1.0}}, {"state": "the path's start", "is": "no minimum, but the outer end of the line along which the etchant was led", "energy_eV": -0.06, "lengths_Å": {"Si72–H78": 3.34, "Si72–Si46": 2.34}}, {"state": "the path's end", "is": "a minimum", "energy_eV": -1.28, "lengths_Å": {"Si72–H78": 1.48, "Si72–Si46": 3.69}, "stiff_vibrations_per_cm": [2230, 2250, 3804, 3854], "bonded_neighbours_Å": {"Si46": "Si43 2.32, Si45 2.32, Si37 2.33", "Si72": "H73 1.48, H78 1.48, O76 1.63, O74 1.65", "H78": "Si72 1.48"}, "loewdin_charges_e": {"Si46": 0.04, "Si72": 1.31, "H78": -0.14, "mean of all atoms": 0.04}, "moments_muB": {"cell": 1.0, "Si46": 0.54}, "gap_eV": {"r²SCAN+rVV10": 1.14, "HSE06-D3(BJ)": 1.48}, "dipole_e_Å": -0.1}, {"state": "the surface after the step", "is": "a minimum", "bonded_neighbours_Å": {"Si46": "Si45 2.33, Si37 2.33, Si43 2.33"}, "loewdin_charges_e": {"Si46": 0.03, "mean of all atoms": 0.04}, "moments_muB": {"cell": 1.0, "Si46": 0.6}, "gap_eV": {"r²SCAN+rVV10": 1.1, "HSE06-D3(BJ)": 1.48}, "band_edges_from_the_vacuum_eV": {"r²SCAN+rVV10": {"highest_filled": -5.05, "lowest_empty": -3.95}, "HSE06-D3(BJ)": {"highest_filled": -5.28, "lowest_empty": -3.8}}, "dipole_e_Å": -0.01}, {"state": "the leaving gas", "is": "a molecule of SiH₄O₂", "lengths_Å": {"Si72–H78": 1.48}, "stiff_vibrations_per_cm": [2247, 2249, 3875, 3877], "bonded_neighbours_Å": {"Si72": "H78 1.48, H73 1.48, O76 1.64, O74 1.64", "H78": "Si72 1.48"}, "loewdin_charges_e": {"Si72": 1.34, "H78": -0.14, "mean of all atoms": 0.05}, "homo_lumo_gap_eV": {"r²SCAN+rVV10": 7.36, "HSE06-D3(BJ)": 7.86}}]}, "structures": {"about": "Positions in Å of the reacting groups and the atoms that hold them, with the vacuum along +z. The minima and saddles are r²SCAN+rVV10's. The slab is periodic in its plane, so two bonded atoms may be printed a cell apart.", "the path's start": "Si37 5.76 5.54 13.77; Si43 1.92 5.55 13.76; Si45 3.85 2.22 13.78; Si46 3.84 4.44 14.54; Si72 3.84 4.51 16.89; H73 2.60 4.00 17.51; O74 5.14 3.59 17.31; H75 5.27 3.40 18.24; O76 3.94 6.05 17.44; H77 4.60 6.63 17.05; H78 1.11 5.87 18.24", "the path's end": "Si37 5.77 5.55 13.77; Si43 1.91 5.55 13.76; Si45 3.85 2.21 13.79; Si46 3.84 4.44 14.45; Si72 4.04 4.53 18.14; H73 4.03 4.30 19.60; O74 4.42 3.14 17.33; H75 5.23 2.69 17.58; O76 5.12 5.74 17.92; H77 5.17 6.17 17.06; H78 2.70 4.87 17.61"}, "run_times": ["relaxations with the learned potential PET-MAD and D3(BJ) (77 atoms): 67 s on 8 vCPUs (AMD EPYC).", "r²SCAN+rVV10 relaxation, with the learned potential PET-MAD choosing the steps, 10 runs (71 to 78 atoms): 32 to 500 s each on 16 vCPUs (AMD EPYC, Intel Xeon, Intel Xeon 6975P-C).", "r²SCAN+rVV10 single point, with a search for lower electronic states, 16 runs (71 to 78 atoms): 44 to 555 s each on 16 vCPUs (AMD EPYC, Intel Xeon).", "search for the step's paths with the learned potential PET-MAD and D3(BJ), 2 runs (78 atoms): 396 to 952 s each on 16 vCPUs (AMD EPYC, Intel Xeon).", "starts for a second search with the learned potential PET-MAD and D3(BJ), 2 runs (78 atoms): 117 to 142 s each on 8 vCPUs (AMD EPYC).", "searches for saddles and their ends with a learned potential, and not DFT, 2 runs (78 atoms): 43 to 68 s each on one shared H100.", "single points on a second search's paths with the learned potential PET-MAD and D3(BJ), 2 runs (78 atoms): 37 to 53 s each on 4 vCPUs (AMD EPYC, Intel Xeon).", "r²SCAN+rVV10 relaxation of a molecule in the DFT code, with the learned potential PET-MAD choosing the steps, 4 runs (1 to 7 atoms): 34 to 62 s each on 8 vCPUs (AMD EPYC, Intel Xeon).", "r²SCAN+rVV10 single point of a molecule in the DFT code, with a search for lower electronic states, 4 runs (1 to 7 atoms): 23 to 66 s each on 8 vCPUs (AMD EPYC, Intel Xeon).", "r²SCAN+rVV10 search for saddles and their ends in the DFT code, with the learned potential PET-MAD choosing the steps, 2 runs (78 atoms): 5,778 to 5,934 s each on 16 vCPUs (Intel Xeon).", "search for the lowest product with the learned potential PET-MAD and D3(BJ) (78 atoms): 55 s on 16 vCPUs (AMD EPYC).", "first guesses at the step's saddles with the learned potential PET-MAD and D3(BJ) (78 atoms): 212 s on 16 vCPUs (AMD EPYC).", "relaxations with a learned potential, and not DFT (71 atoms): 4 s on one shared H100.", "checks of the proposed structures with the learned potential PET-MAD and D3(BJ) (78 atoms): 54 s on 8 vCPUs (AMD EPYC).", "rev-vdW-DF2 single point of a molecule in the DFT code, with a search for lower electronic states, 3 runs (1 to 7 atoms): 21 to 44 s each on 8 vCPUs (Intel Xeon).", "RPBE single point of a molecule in the DFT code, with a search for lower electronic states, 3 runs (1 to 7 atoms): 12 to 71 s each on 8 vCPUs (Intel Xeon).", "HSE06-D3(BJ) single point of a molecule in the DFT code, with a search for lower electronic states, 3 runs (1 to 7 atoms): 25 to 74 s each on 8 vCPUs (Intel Xeon).", "rev-vdW-DF2 single point, with a search for lower electronic states, 2 runs (71 to 77 atoms): 99 to 180 s each on 16 vCPUs (Intel Xeon).", "RPBE single point, with a search for lower electronic states, 2 runs (71 to 77 atoms): 30 to 148 s each on 16 vCPUs (AMD EPYC, Intel Xeon).", "HSE06-D3(BJ) single point, with a search for lower electronic states (77 atoms): 13 s on one H200.", "HSE06-D3(BJ) single point, with a search for lower electronic states (71 atoms): 613 s on 16 vCPUs (Intel Xeon).", "r²SCAN+rVV10 force constants by finite differences in the DFT code, 8 runs (71 to 78 atoms): 301 to 1,215 s each on 16 vCPUs (AMD EPYC, Intel Xeon, Intel Xeon 6975P-C).", "r²SCAN+rVV10 force constants by finite differences in the DFT code, 3 runs (1 to 7 atoms): 167 to 699 s each on 8 vCPUs (Intel Xeon).", "rev-vdW-DF2 single points on 3 structures in the DFT code, with a search for lower electronic states (78 atoms): 260 s on 16 vCPUs (Intel Xeon).", "RPBE single points on 3 structures in the DFT code, with a search for lower electronic states (78 atoms): 184 s on 16 vCPUs (AMD EPYC).", "HSE06-D3(BJ) single points on 3 structures in the DFT code, with a search for lower electronic states (78 atoms): 1,183 s on 16 vCPUs (Intel Xeon).", "single points of a molecule or a capped cluster in HSE06-D3(BJ), ωB97M-V, r²SCAN+rVV10, in a triple-zeta basis, in the DFT code, 8 runs (1 to 20 atoms): 4 to 57 s each on 8 vCPUs (AMD EPYC, AMD EPYC 9755, Intel Xeon).", "CCSD(T) of a molecule or a capped cluster in a triple-zeta basis, with MP2 in a quadruple-zeta one, in the DFT code, 5 runs (19 to 20 atoms): 77 to 890 s each on 16 vCPUs (AMD EPYC, AMD EPYC 9755, Intel Xeon).", "CCSD(T) of a molecule or a capped cluster in a triple-zeta basis, with MP2 in a quadruple-zeta one, in the DFT code, 3 runs (1 to 13 atoms): 3 to 356 s each on 8 vCPUs (AMD EPYC, Intel Xeon).", "search for open lines to the bond with the learned potential PET-MAD and D3(BJ) (78 atoms): 211 s on 16 vCPUs (Intel Xeon).", "r²SCAN+rVV10 search for a direct attack in the DFT code, with the learned potential PET-MAD choosing the steps, 6 runs (78 atoms): 367 to 2,156 s each on 16 vCPUs (AMD EPYC, Intel Xeon).", "rev-vdW-DF2 single points on 2 structures in the DFT code, with a search for lower electronic states (78 atoms): 137 s on 16 vCPUs (AMD EPYC).", "RPBE single points on 2 structures in the DFT code, with a search for lower electronic states (78 atoms): 115 s on 16 vCPUs (AMD EPYC).", "HSE06-D3(BJ) single points on 2 structures in the DFT code, with a search for lower electronic states (78 atoms): 475 s on 16 vCPUs (AMD EPYC)."]}